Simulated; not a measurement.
{"formula": "Ni2CoGe", "space_group": "P4/mmm", "property": "electric field gradients and quadrupole couplings", "method": {"name": "r²SCAN", "program": "our DFT code", "known_error": "In our tests on 74 crystals, none a known magnet or with a U, 83 quadrupole couplings lay typically 10% from the measured ones, but small ones can be far off, and in four salts with nearly degenerate d orbitals Fe's Mössbauer splittings were mostly 1.6 to 3 times too large."}, "notes": ["The gradients are for atoms at rest. Vzz is the tensor's principal value of largest size. A coupling is the size of eQVzz/h, for the isotope's tabulated quadrupole moment Q (Stone, IAEA, INDC(NDS)-0833, 2021).", "The gradient at Ni is less sure than the known error says. In our repeats of gradients over 0.3 × 10²¹ V/m² that passed our other checks, our DFT code's and VASP's sizes differed by over a quarter at 17 of 48 sites of Ni and 12 of 44 of Ir, against 4% of all others.", "The remaining notes are on the crystal's structure and ground state.", "r²SCAN puts the magnetic metals Cr, Fe and Co too low in energy beside many of their compounds, so one that has been made can seem unstable, most of all where that element is among its competing phases.", "r²SCAN can give a metal moments that are too large, or that the real one lacks, and can choose the wrong order."], "caution": "Some of these results are doubtful; see the notes after them.", "structure": {"cell": {"a": 3.558, "c": 3.561}, "sites": [["Ni", "2e", 0, 0.5, 0.5], ["Co", "1a", 0, 0, 0], ["Ge", "1c", 0.5, 0.5, 0]], "relaxed_in": "r²SCAN", "starting_structure": "a calculated one from the Alexandria database"}, "values": {"sites": {"Ni": {"Vzz_1e21_V_per_m2": -4.99, "asymmetry": 0.4, "isotope": "61Ni", "quadrupole_coupling_size_MHz": 19.6, "highest_NQR_line_MHz": 10.0}, "Co": {"Vzz_1e21_V_per_m2": 6.05, "asymmetry": 0.49, "Vzz_axis": "at right angles to c", "isotope": "59Co", "quadrupole_coupling_size_MHz": 61.4, "highest_NQR_line_MHz": 12.8}, "Ge": {"Vzz_1e21_V_per_m2": -0.05, "asymmetry": 0.43, "isotope": "73Ge", "quadrupole_coupling_size_MHz": 0.224, "highest_NQR_line_MHz": 0.037}}}, "ground_state": {"method": "r²SCAN", "program": "our DFT code", "energy_above_hull_meV_per_atom": 69, "magnetic_order": "antiferromagnetic"}, "notes_on_the_results": {"notes": ["By Löwdin's projections, Co's d orbitals hold 7.78 electrons, and dxy + dx²−y² − (dxz + dyz)/2 − dz² is +0.14, with z along the axis of Vzz. These counts move charge from anions to cations, so they compare only between sites with like neighbours, and to about 0.03 electron. A positive imbalance makes Vzz more positive, but uneven p orbitals, which aren't counted, often outweigh it.", "At Ni and Ge, a coarser mesh of k-points may change the gradient by up to a quarter, or by 0.04 × 10²¹ V/m² where it is small.", "The gradients are those of the magnetic state, whose order, uneven filling of the orbitals or slight distortion can give a site a gradient or an asymmetry that the structure's symmetry forbids. Where it makes a site's atoms differ, the largest is given. Vzz runs from −4.99 to −4.02 at Ni. An NQR line leaves out the hyperfine field of that order, which would split it.", "The remaining notes are on the crystal's structure and ground state.", "In its magnetic order, a distortion strains the crystal by up to 2.7%, which is averaged out in the structure that is given."]}, "run_times": {"this_property": ["Our DFT code, r²SCAN single point with electric field gradients, 2 runs (8 atoms, spin-polarised): 37 s (2,028 k-points) and 62 s (4,352 k-points) on 16 vCPUs (AMD EPYC).", "Our DFT code, r²SCAN single point (8 atoms, 2,352 k-points, spin-polarised): 51 s on 16 vCPUs (AMD EPYC).", "Together these used 40 vCPU-minutes."]}}